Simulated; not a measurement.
{"formula": "CuScHfSe4", "space_group": "Imma", "property": "point defect", "of": {"defect": "Hf on Sc's site"}, "method": {"name": "HSE06 supercell at one k-point, with the atoms held where r²SCAN left them after a search in PBEsol, and corrected for its size", "program": "VASP 6.6.1, with our DFT code for the band gap and the permittivities, and pydefect 0.10.1 for the correction", "known_error": "This sort of defect wasn't checked systematically, but donors' levels deeper than 0.1 eV were 0.3 eV from measured ones on average, and anion vacancies' 0.5 eV; those tests had no host whose gap r²SCAN closes."}, "notes": ["Charges from +1 to −1 were calculated, in a supercell of 56 atoms whose images lie 10.9 Å apart. There, at one mean-value k-point, away from Γ, VASP relaxed ten defect structures with PBEsol, and then, with r²SCAN, the best at each charge that the defect held. A relaxation stops, often at its first step in the second functional, once it is predicted to gain under 4 meV more in the first or 8 meV in the second, and that gain is counted. One that runs out of steps may have up to 50 meV left. The size correction (after Kumagai and Oba) uses a static permittivity of 19 to 32 by axis, from our DFT code's perturbation theory with r²SCAN. That functional gives this crystal next to no gap, so the permittivity is a rough one, from a coarse k-mesh that avoids the points of high symmetry.", "A shallow level's depth isn't the hybrid's own, since the model takes its mass and permittivity from the study in r²SCAN.", "The values leave out spin–orbit coupling.", "The remaining notes are on the crystal's structure and ground state.", "r²SCAN puts Cu's and Ag's filled d levels too high, so such a compound's gap is typically 0.6 to 1.1 eV too narrow, and can close."], "caution": "Some of these results are doubtful; see the notes after them.", "structure": {"cell": {"a": 7.692, "b": 7.707, "c": 10.906}, "sites": [["Cu", "4e", 0, 0.25, 0.6198], ["Sc", "4a", 0, 0, 0], ["Hf", "4c", 0.25, 0.25, 0.25], ["Se", "8h", 0, 0.0066, 0.2494], ["Se", "8i", 0.2443, 0.25, 0.0062]], "relaxed_in": "r²SCAN", "starting_structure": "a calculated one from the Alexandria database"}, "values": {"host_band_gap_eV": 0.59, "stable_charges": [1, 0], "further_charges_may_be_stable": true, "transition_levels": [{"charges": "+1/0", "above_valence_band_eV": 0.59, "below_conduction_band_eV": 0.0, "kind": "shallow donor"}]}, "ground_state": {"method": "r²SCAN", "program": "our DFT code", "energy_above_hull_meV_per_atom": 0, "magnetic_order": "none"}, "notes_on_the_results": {"notes": ["VASP then ran HSE06 on two of the defect's structures and on the perfect cell, with the atoms held. Those are the states that were stable in r²SCAN or might become so, with any other spin that lay lowest in PBEsol but that neither of the two could hold, and the hybrid hasn't tested any other charge. The valence-band top is the perfect cell's highest level, moved by r²SCAN's step from its k-point to the true top, and the gap of 0.6 eV is HSE06's by our DFT code.", "As the Fermi level rises through the gap, the defect's charge goes from +1 to 0. (+1/0) is shallow: no deeper state of its electron was found, and a hydrogen-like model with a calculated band mass of 0.2 free-electron masses binds it by under 0.01 eV. No negative state was found to be stable in the gap.", "Counting from the valence-band top, the study from r²SCAN's energies, in the same gap, has (+1/0) shallow, under 0.01 eV from the conduction-band bottom by a hydrogen-like model.", "At a charge of +1, it has 6 Se at 2.67 Å, where Sc had 6 Se at 2.69 to 2.72 Å.", "In HSE06 some of the charge is in a band at a charge of 0, so that state is left out.", "Where Hf has a partly filled d or f shell, its levels are less sure, since its structures and spins come from semilocal functionals, and a hybrid too can misplace such a shell. At a charge of −1 the extra electrons spread widely from each of the search's usual starting structures that settled in PBEsol, whose conduction band lies too low. So four distorted starting structures were relaxed again at a k-point where that band lies 0.58 eV higher. None gave a settled structure with those electrons localised in the gap. A DX centre isn't ruled out.", "These further numbers aren't settled. A state at a charge of 0 isn't counted, since some of the charge is in a band. If it is counted, then by HSE06's own states, at +1 and 0, (+1/0) lies 0.36 eV inside the conduction band. The energy of so spread an electron depends on the cell. At its one k-point, the perfect crystal's lowest empty level lies 0.56 eV above the conduction-band bottom, and the electron gains up to 0.10 eV by exchange with itself.", "With so narrow a gap in r²SCAN the bands are far from parabolic, so the band mass is rough, and so is a shallow level's depth. Only the nearest neighbours are listed, so longer bonds may be left out.", "In r²SCAN the crystal's bands meet or nearly do, so its step to the valence-band top is rough."]}, "run_times": {"this_property": ["Our DFT code, r²SCAN single point (14 atoms, 3×3×3 k-mesh): 18 s on 4 vCPUs (Intel Xeon).", "Our DFT code, HSE06 single point, 2 runs (14 atoms, 48 k-points): 1.9 to 3.6 min each on 16 vCPUs (Intel Xeon).", "Our DFT code, HSE06 single point with band energies (14 atoms, 48 k-points, bands at 4 k-points): 4.6 min on 16 vCPUs (Intel Xeon).", "Our DFT code, r²SCAN single point with band energies (14 atoms, 4×4×4 k-mesh, bands at 4 k-points): 27 s on 4 vCPUs (Intel Xeon).", "Our DFT code, r²SCAN DFPT permittivity and Born charges with their ground state (14 atoms, 3×3×3 k-mesh): 7.3 min on 16 vCPUs (Intel Xeon).", "Our DFT code, r²SCAN DFPT Γ-point phonons with their ground state (14 atoms, 3×3×3 k-mesh): 34 min on 16 vCPUs (Intel Xeon).", "pydefect, finite-size charge corrections, 10 runs: 2 to 3 s each on 4 vCPUs, summing to 26 s.", "Its runs, timed or not, include those on the perfect crystal, and the semilocal search for the defect's structures."]}}